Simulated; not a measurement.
{"formula": "NbRu", "space_group": "P4/mmm", "property": "relaxed structure and formation energy", "method": {"name": "r²SCAN", "program": "dft", "known_error": "On alloys and other crystals with few anions or none in our tests, it missed measured formation enthalpies by 0.05 eV per atom and volumes by 1.5% on average."}, "notes": ["A learned potential took the relaxation's first steps, and DFT finished it. No distortion of lower symmetry was looked for, except any that an order of spins or orbitals brings, so the crystal may be unstable against one.", "The hull is built from a list of measured and predicted phases of these elements, in the same method. Most of those were relaxed by a learned potential and then loosely by DFT, which in a few left the potential's cell as it was.", "In our tests the cohesive energies of 22 transition metals missed by 0.4 eV per atom on average, and a compound carries its elements' errors in proportion.", "The states at the Fermi level are averaged over about 0.1 eV.", "The formation energy is relative to bcc Nb and hcp Ru.", "The calculation leaves out spin–orbit coupling, which is strong on Ru, and can change or remove the moments, and with them the order and any gap."], "caution": "Some of these results are doubtful; see the notes after them.", "values": {"formation_energy_eV_per_atom": -0.215, "energy_above_hull_meV_per_atom": 94, "cohesive_energy_eV_per_atom": 6.58, "band_gap_eV": 0.0, "states_at_fermi_level_per_eV_per_atom": 1.14, "unenhanced_sommerfeld_coefficient_mJ_per_K2_per_mol_of_atoms": 2.69, "density_g_per_cm3": 10.19, "volume_Å3_per_atom": 15.81, "magnetic_order": "ferromagnetic", "kind_of_order_is_decided_in_this_method": true, "net_moment_μB_per_formula_unit": 0.42, "dimensions_of_bonding": 3, "is_polar": false, "nearest_neighbours_Å": {"Nb–Ru": 2.74}, "neighbours": {"Nb": "8 Ru at 2.74 Å and 6 Nb (2 at 3.05 and 4 at 3.22 Å)", "Ru": "8 Nb at 2.74 Å and 6 Ru (2 at 3.05 and 4 at 3.22 Å)"}, "lowest_mixture_of_other_formulas": [{"formula": "Nb3Ru5", "space_group": "Cmmm", "share_of_atoms": 0.571, "formation_energy_eV_per_atom": -0.259, "structure_is_from": "OQMD"}, {"formula": "Nb2Ru", "space_group": "P-3m1", "share_of_atoms": 0.429, "formation_energy_eV_per_atom": -0.275, "structure_is_from": "OQMD"}], "energy_above_that_mixture_meV_per_atom": 51}, "measured": ["Measured: volume 15.21 Å³/atom (diffraction)."], "structure": {"cell": {"a": 3.22, "c": 3.05}, "sites": [["Nb", "1a", 0, 0, 0], ["Ru", "1d", 0.5, 0.5, 0.5]], "relaxed_in": "r²SCAN", "before_relaxation": {"source": "a calculated one from the Materials Project", "space_group": "Pm-3m", "cell": {"a": 3.186}, "sites": [["Nb", "1a", 0, 0, 0], ["Ru", "1b", 0.5, 0.5, 0.5]]}}, "notes_on_the_results": {"notes": ["In a separate calculation of its elastic constants at 0 K, a strain lowered the structure's energy, so it came out mechanically unstable. These values are for it undistorted.", "The crystal's relaxation began in space group Pm-3m with 2 atoms in the primitive cell, and didn't keep that symmetry.", "The crystal lies 94 meV per atom above another structure of this formula, one built by analogy with a form of Nb₅VRu₆, in space group Immm. That structure has a formation energy of −0.309 eV per atom and 15.8 Å³ per atom, and is listed with 12 atoms in its primitive cell. On its own mesh of k-points, that structure's gap is zero in r²SCAN.", "Another structure of this formula, one from the Materials Project in space group Pm-3m, lies 3 meV per atom above the crystal, which counts as a tie, and has nearly the same volume.", "DFT often gives a metal weak moments that the real one lacks, so this one's may not be real."]}, "run_times": {"relaxation_and_ground_state": ["r²SCAN single point, 11 runs: from 1 s (2 atoms, 7×7×7 k-mesh, spin-polarised) to 53 s (8 atoms, 864 k-points, spin-polarised, light settings) on 4 vCPUs (AMD EPYC), summing to 2.1 min.", "r²SCAN single point, 2 runs (8 atoms, spin-polarised): 15 s (864 k-points, light settings) and 20 s (1,728 k-points) on 16 vCPUs (AMD EPYC).", "r²SCAN relaxation, 6 runs: from 6 s (2 atoms, 6,912 k-points, 4 steps) to 93 s (4 atoms, 576 k-points, spin-polarised, 7 steps) on 4 vCPUs (AMD EPYC), summing to 2.7 min.", "r²SCAN relaxation, 2 runs (8 atoms, spin-polarised): 54 s (288 k-points, 9 steps) and 2.1 min (1,728 k-points, 6 steps) on 16 vCPUs (AMD EPYC).", "r²SCAN single point with band energies (2 atoms, 6,656 k-points, bands at 541 k-points, spin-polarised): 17 s on 4 vCPUs (AMD EPYC).", "Together these used 77 vCPU-minutes."]}}